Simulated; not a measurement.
{"formula": "SrAu2In5", "space_group": "Immm", "property": "relaxed structure and formation energy", "method": {"name": "r²SCAN", "program": "our DFT code", "known_error": "On alloys and other crystals with few anions or none in our tests, it missed measured formation enthalpies by 0.05 eV per atom and volumes by 1.5% on average. Its competing phases and elements may have used any of our builds. Put on one zero, their energies agreed within 0.13 meV per atom in nine of ten, but about one magnetic run in fifty ended in another state."}, "notes": ["A learned potential took the relaxation's first steps, and DFT finished it. No distortion of lower symmetry was looked for, except any that an order of spins or orbitals brings, so the crystal may be unstable against one.", "The values with spin–orbit coupling rest on a further run, with no atom moved. All the others leave it out. In our tests on six compounds, our DFT code and VASP differed by 0.01 eV per atom on average in the coupling's effect on the formation energy.", "The hull is built from a list of measured and predicted phases of these elements, in the same method. Most of those were relaxed by a learned potential and then loosely by DFT, which in a few left the potential's cell as it was.", "In our tests the cohesive energies of 22 transition metals missed by 0.4 eV per atom on average, and a compound carries its elements' errors in proportion.", "The states at the Fermi level are averaged over about 0.1 eV.", "A label such as In1 counts that element's sites, in the structure's order.", "The formation energy is relative to fcc Sr (ferromagnetic in r²SCAN, unlike the real metal; the moments lower that metal by about 8 meV per Sr atom), fcc Au and tetragonal In."], "values": {"formation_energy_eV_per_atom": -0.428, "energy_above_hull_meV_per_atom": 43, "cohesive_energy_eV_per_atom": 3.01, "band_gap_eV": 0.0, "states_at_fermi_level_per_eV_per_atom": 0.34, "unenhanced_sommerfeld_coefficient_mJ_per_K2_per_mol_of_atoms": 0.8, "density_g_per_cm3": 8.83, "volume_Å3_per_atom": 24.81, "magnetic_order": "none", "formation_energy_with_spin_orbit_eV_per_atom": -0.438, "band_gap_with_spin_orbit_eV": 0.0, "states_at_fermi_level_with_spin_orbit_per_eV_per_atom": 0.33, "dimensions_of_bonding": 3, "is_polar": false, "nearest_neighbours_Å": {"Au–In": 2.74, "Sr–Au": 3.41}, "neighbours": {"Sr": "4 Au at 3.41 Å and 14 In (8 at 3.74 and 6 at 4.13 Å)", "Au": "7 In (2 at 2.74, 1 at 2.82 and 4 at 2.99 Å) and 2 Sr at 3.41 Å", "In1": "2 Au at 2.82 Å (180° apart), 8 In at 3.16 Å and 2 Sr at 4.13 Å", "In2": "3 Au (1 at 2.74 and 2 at 2.99 Å), 6 In (3 at 3.16, 1 at 3.19 and 2 at 3.29 Å) and 2 Sr at 3.74 Å"}, "lowest_mixture_of_other_formulas": [{"formula": "SrAuIn3", "space_group": "I4mm", "share_of_atoms": 0.625, "formation_energy_eV_per_atom": -0.565, "structure_is_from": "the Materials Project"}, {"formula": "AuIn2", "space_group": "Fm-3m", "share_of_atoms": 0.375, "formation_energy_eV_per_atom": -0.312, "structure_is_from": "the Materials Project"}], "energy_above_that_mixture_meV_per_atom": 43}, "structure": {"cell": {"a": 4.44, "b": 8.255, "c": 10.828}, "sites": [["Sr", "2a", 0, 0, 0], ["Au", "4j", 0.5, 0, 0.2394], ["In", "2d", 0.5, 0, 0.5], ["In", "8l", 0, 0.1912, 0.3528]], "relaxed_in": "r²SCAN", "before_relaxation": {"source": "a calculated one from the Open Quantum Materials Database", "space_group": "Immm", "cell": {"a": 4.434, "b": 8.356, "c": 10.904}, "sites": [["Sr", "2a", 0, 0, 0], ["Au", "4j", 0.5, 0, 0.2356], ["In", "2d", 0.5, 0, 0.5], ["In", "8l", 0, 0.191, 0.3542]]}}, "notes_on_the_results": {"notes": ["Another structure of this formula, one from Alexandria in space group C2/m, is level with the crystal, and has nearly the same volume.", "No moments survive from a start with parallel spins."]}, "run_times": {"relaxation_and_ground_state": ["The learned potential PET-MAD, first guess at the structure, which DFT may not use (8 atoms): 12 s on 4 vCPUs (AMD EPYC).", "Our DFT code, r²SCAN single point, 4 runs (8 atoms): from 6 s (192 k-points, light settings) to 33 s (540 k-points) on 4 vCPUs (Intel Xeon), summing to 65 s.", "Our DFT code, r²SCAN relaxation (8 atoms, 288 k-points, 4 steps): 10 s on 16 vCPUs (Intel Xeon).", "Our DFT code, r²SCAN single point with band energies (8 atoms, 288 k-points, bands at 193 k-points): 22 s on 16 vCPUs (Intel Xeon).", "Our DFT code, r²SCAN single point with density of states (8 atoms, 128 k-points, 1,024-point k-mesh for the density of states): 11 s on 16 vCPUs (Intel Xeon).", "Our DFT code, r²SCAN+SOC single point with density of states (8 atoms, 128 k-points, 1,024-point k-mesh for the density of states): 41 s on 16 vCPUs (Intel Xeon).", "Together these used 28 vCPU-minutes."]}}